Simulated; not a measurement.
{"formula": "Bi3InSn2Se8", "space_group": "C2/m", "property": "point defect", "of": {"defect": "Sn on Bi's site", "site": ["Bi", "2a", 0, 0, 0]}, "method": {"name": "HSE06 supercell at one k-point, with the atoms held where r²SCAN+rVV10 left them after a search in PBEsol, and corrected for its size", "program": "VASP 6.6.1, with our DFT code for the band gap and the permittivities, and pydefect 0.10.1 for the correction", "known_error": "This sort of defect wasn't checked systematically, but donors' levels deeper than 0.1 eV were 0.3 eV from measured ones on average, and anion vacancies' 0.5 eV."}, "notes": ["Only the nearest neighbours are listed, so longer bonds may be left out.", "The remaining notes are on the crystal's structure and ground state.", "Without spin–orbit coupling, the gap in r²SCAN+rVV10 of a compound of Pb, Bi or Po can be far wider than the real one, as it is in PbTe and Bi₂Te₃.", "With spin–orbit coupling a gap in r²SCAN+rVV10 is usually too narrow, so it needn't be nearer the real one than the gap without."], "caution": "Some of these results are doubtful; see the notes after them.", "structure": {"cell": {"a": 13.636, "b": 4.123, "c": 15.429, "beta": 114.09}, "sites": [["Bi", "2a", 0, 0, 0], ["Bi", "4i", 0.3495, 0, 0.1396], ["In", "2d", 0, 0.5, 0.5], ["Sn", "4i", 0.2819, 0, 0.6428], ["Se", "4i", 0.0028, 0, 0.1918], ["Se", "4i", 0.1184, 0, 0.4648], ["Se", "4i", 0.3354, 0, 0.9365], ["Se", "4i", 0.3397, 0, 0.3209]], "relaxed_in": "r²SCAN+rVV10", "starting_structure": "a calculated one from the Open Quantum Materials Database"}, "values": {"host_band_gap_eV": 0.65, "stable_charges": [1, -1], "further_charges_may_be_stable": true, "transition_levels": [{"charges": "+1/-1", "above_valence_band_eV": 0.28, "below_conduction_band_eV": 0.37}]}, "ground_state": {"method": "r²SCAN+rVV10", "program": "our DFT code", "energy_above_hull_meV_per_atom": 8, "magnetic_order": "none"}, "notes_on_the_results": {"notes": ["Charges from +1 to −1 were calculated, in a supercell of 70 atoms whose images lie 12.4 Å apart. There, at one mean-value k-point, away from Γ, VASP relaxed ten defect structures with PBEsol, and then, with r²SCAN+rVV10, the best at each charge that the defect held. A relaxation stops, often at its first step in the second functional, once it is predicted to gain under 4 meV more in the first or 8 meV in the second, and that gain is counted. One that runs out of steps may have up to 50 meV left. The size correction (after Kumagai and Oba) uses a static permittivity of 26 to 69 by axis. Of two sites it is on the one that is lowest at a charge of −1, by 0.03 eV in PBEsol. Its other charges were started only there, and on another site its levels may differ.", "VASP then ran HSE06 on three of the defect's structures and on the perfect cell, with the atoms held. Those are the states that were stable in r²SCAN or might become so, and the hybrid hasn't tested any other charge. The valence-band top is the perfect cell's highest level, moved by r²SCAN's step from its k-point to the true top, and the gap of 0.7 eV is HSE06's by our DFT code. Spin–orbit coupling is left out, and may narrow that gap by up to about 1 eV.", "As the Fermi level rises through the gap, the defect's charge goes from +1 to −1. (+1/−1) lies 0.28 eV above the valence-band top and 0.37 eV below the conduction-band bottom. It takes more than one electron at once, but there the charge 0 lies 0.04 eV higher, so near that a negative U isn't shown.", "Counting from the valence-band top, the study from r²SCAN+rVV10's energies, in the same gap, has (+1/−1) at 0.24 eV.", "At a charge of −1, it has 6 Se at 2.90 to 2.96 Å, where Bi had 6 Se at 2.91 to 2.94 Å. At a charge of +1, it has 6 Se at 2.71 to 2.78 Å, where Bi had 6 Se at 2.91 to 2.94 Å.", "The remaining notes are on the crystal's structure and ground state.", "Spin–orbit coupling takes the ground state's density of states at the Fermi level from 0.00 to 0.03 per eV per atom."]}, "run_times": {"this_property": ["Our DFT code, r²SCAN single point (14 atoms, 36 k-points): 12 s on 4 vCPUs (AMD EPYC).", "Our DFT code, r²SCAN single point (14 atoms, 135 k-points): 10 s on 16 vCPUs (Intel Xeon).", "Our DFT code, r²SCAN single point with band energies, 3 runs (14 atoms, 80 k-points): from 26 s (bands at 10 k-points) to 75 s (bands at 98 k-points) on 4 vCPUs (Intel Xeon), summing to 2.2 min.", "Our DFT code, r²SCAN single point with band energies, 3 runs (14 atoms): from 7 s (64 k-points, bands at 4 k-points) to 15 s (80 k-points, bands at 10 k-points) on 16 vCPUs, summing to 32 s.", "Our DFT code, HSE06 single point with band energies (14 atoms, 40 k-points, bands at 4 k-points): 3.2 min on 32 vCPUs (AMD EPYC).", "Our DFT code, r²SCAN DFPT Γ-point phonons, permittivity and Born charges with their ground state (14 atoms, 135 k-points, 270-point k-mesh for the density and further k-points of its own for the field's response): 5.9 min on 16 vCPUs (AMD EPYC).", "pydefect, finite-size charge corrections, 11 runs: 2 to 3 s each on 4 vCPUs, summing to 25 s.", "Its runs, timed or not, include those on the perfect crystal, and the semilocal search for the defect's structures."]}}